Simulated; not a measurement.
{"formula": "C10H18N2S2", "space_group": "C2/c", "property": "effective masses", "method": {"name": "r²SCAN+rVV10 without spin–orbit coupling or phonons, as the bare bands' conductivity masses, averaged over each edge's carriers at 300 K", "program": "The DFT code and BoltzTraP2 26.3.1"}, "notes": ["A carrier's mass is the harmonic mean over directions.", "The distance to the next band is the least at one k-point, among the states within 0.1 eV of the edge.", "A density-of-states mass gives the effective density of states at 300 K, and can lie under the conductivity mass where a band isn't parabolic.", "Values are capped at 50 mₑ. A heavier mass is only rough, and the interpolation's noise can make it far too light.", "Coordinates of k are in the reciprocal axes of the conventional cell."], "caution": "Some of these results are doubtful; see the notes after them.", "structure": {"cell": {"a": 17.688, "b": 7.072, "c": 9.41, "beta": 93.62}, "sites": [["C", "8f", 0.0378, 0.0258, 0.2159], ["C", "8f", 0.0406, 0.3573, 0.2785], ["C", "8f", 0.1473, 0.3271, 0.0355], ["C", "8f", 0.1524, 0.2089, 0.1711], ["C", "8f", 0.2071, 0.2908, 0.2864], ["H", "8f", 0.0441, 0.3576, 0.395], ["H", "8f", 0.0692, 0.4824, 0.2414], ["H", "8f", 0.1078, 0.2646, -0.0453], ["H", "8f", 0.1294, 0.4718, 0.0566], ["H", "8f", 0.1697, 0.0656, 0.1453], ["H", "8f", 0.1929, 0.4372, 0.3107], ["H", "8f", 0.2066, 0.208, 0.3844], ["H", "8f", 0.2031, 0.3362, -0.0071], ["H", "8f", 0.2646, 0.2896, 0.2505], ["N", "8f", 0.0766, 0.1875, 0.2253], ["S", "8f", 0.0665, 0.1682, 0.6336]], "relaxed_in": "r²SCAN+rVV10", "starting_structure": "a measured one from the Crystallography Open Database"}, "values": {"electron_mass_mₑ": 2.6, "electron_masses_by_direction_mₑ": {"at 3° from the normal to the ab plane": 1.9, "at 3° from a": 3.1, "along b": 3.5}, "electron_density_of_states_mass_mₑ": 2.4, "effective_density_of_conduction_states_at_300_K_per_cm3": 9.1e+19, "conduction_bottom_at": "zone-boundary point k = (1, 0, 0)", "distance_to_the_next_conduction_band_eV": 0.19, "hole_mass_mₑ": 25, "hole_masses_by_direction_mₑ": {"along c": 11, "along b": 47, "normal to the bc plane": "over 50"}, "hole_density_of_states_mass_mₑ": 14, "effective_density_of_valence_states_at_300_K_per_cm3": 1.3e+21, "valence_top_at": "near k = (0, 0.21, 0)", "distance_to_the_next_valence_band_eV": 0.0}, "ground_state": {"method": "r²SCAN+rVV10", "program": "dft", "energy_above_hull_meV_per_atom": 125, "magnetic_order": "none"}, "notes_on_the_results": {"notes": ["Holes, whose edge lies at a point near k = (0, 0.21, 0): 11.4 mₑ along c, 47.3 along b and 100 normal to the bc plane, with a harmonic mean of 25.3. Their density-of-states mass, with all bands and valleys, is 14.0 mₑ. At the edge's own wavevector, the next band lies 0.12 eV lower. Among the states within 0.1 eV of the edge, that vertical distance falls to zero.", "The remaining notes are on the crystal's structure and ground state.", "The crystal's relaxation moved far from the starting structure.", "Its volume ends 8% smaller than in the measured structure from which it began. The calculation leaves out thermal and zero-point expansion.", "In our tests on crystals of molecules, so narrow a gap in r²SCAN+rVV10 was typically 25 to 40% narrower than HSE06's, which may itself be too narrow."], "on_the_method": {"known_error": "We have no test on crystals of molecules or on bands as narrow as its holes', whose masses depend strongly on the functional, and whose real carriers often hop as small polarons."}}, "run_times": {"this_property": ["r²SCAN+rVV10 single point with band energies, 6 runs (64 atoms, 24 k-points): from 6 s (bands at 1 k-point) to 51 s (bands at 320 k-points) on 16 vCPUs, summing to 2.5 min.", "BoltzTraP2, band interpolation and Boltzmann transport (64 atoms, 5 bands, 199 irreducible k-points): 3 s on 4 vCPUs (Intel Xeon).", "Together these used 39 vCPU-minutes."]}}